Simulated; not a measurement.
{"formula": "NiCu4Zn3", "space_group": "Immm", "property": "electric field gradients and quadrupole couplings", "method": {"name": "r²SCAN", "program": "our DFT code", "known_error": "In our tests on 74 crystals, 83 quadrupole couplings of various elements lay typically 10% from the measured ones, and within 25% four times in five, though small ones can be far off."}, "notes": ["The gradients are for atoms at rest. Vzz is the tensor's principal value of largest size. A coupling is the size of eQVzz/h, for the isotope's tabulated quadrupole moment Q (Stone, IAEA, INDC(NDS)-0833, 2021). A site's number counts its element's sites in the structure's order.", "The gradient at Ni is less sure than the known error says. In our repeats of gradients over 0.3 × 10²¹ V/m² that passed our other checks, our DFT code's and VASP's sizes differed by over a quarter at 17 of 48 sites of Ni and 12 of 44 of Ir, against 4% of all others."], "caution": "Some of these results are doubtful; see the notes after them.", "structure": {"cell": {"a": 3.478, "b": 3.69, "c": 14.899}, "sites": [["Ni", "2a", 0, 0, 0], ["Cu", "4i", 0, 0, 0.2478], ["Cu", "4j", 0.5, 0, 0.3752], ["Zn", "2c", 0.5, 0.5, 0], ["Zn", "4j", 0.5, 0, 0.1265]], "relaxed_in": "r²SCAN", "starting_structure": "a calculated one from the Alexandria database"}, "values": {"sites": {"Ni": {"Vzz_1e21_V_per_m2": 1.84, "asymmetry": 0.05, "isotope": "61Ni", "quadrupole_coupling_size_MHz": 7.22, "highest_NQR_line_MHz": 3.61}, "Cu1": {"Vzz_1e21_V_per_m2": -0.82, "asymmetry": 0.98, "isotope": "63Cu", "quadrupole_coupling_size_MHz": 4.37, "highest_NQR_line_MHz": 2.51}, "Cu2": {"Vzz_1e21_V_per_m2": 2.73, "asymmetry": 0.54, "Vzz_axis": "along a", "isotope": "63Cu", "quadrupole_coupling_size_MHz": 14.5, "highest_NQR_line_MHz": 7.61}, "Zn1": {"Vzz_1e21_V_per_m2": 2.57, "asymmetry": 0.66, "isotope": "67Zn", "quadrupole_coupling_size_MHz": 7.58, "highest_NQR_line_MHz": 2.12}, "Zn2": {"Vzz_1e21_V_per_m2": 1.47, "asymmetry": 0.42, "isotope": "67Zn", "quadrupole_coupling_size_MHz": 4.33, "highest_NQR_line_MHz": 1.26}}}, "ground_state": {"method": "r²SCAN", "program": "our DFT code", "energy_above_hull_meV_per_atom": 4, "magnetic_order": "none"}, "notes_on_the_results": {"notes": ["By Löwdin's projections, Cu1's d orbitals hold 9.81 electrons, and dxy + dx²−y² − (dxz + dyz)/2 − dz² is 0.00, with z along the axis of Vzz; Cu2's d orbitals hold 9.81 electrons, and dxy + dx²−y² − (dxz + dyz)/2 − dz² is 0.00, with z along the axis of Vzz. These counts move charge from anions to cations, so they compare only between sites with like neighbours, and to about 0.03 electron. A positive imbalance makes Vzz more positive, but uneven p orbitals, which aren't counted, often outweigh it.", "At Ni, Zn1 and Zn2, a coarser mesh of k-points may change the gradient by up to a quarter, or by 0.04 × 10²¹ V/m² where it is small.", "Where the asymmetry is near 1, Vzz's sign and axis say little."]}, "run_times": {"this_property": ["Our DFT code, r²SCAN single point with electric field gradients, 2 runs (8 atoms): 19 s (1,944 k-points) and 36 s (4,096 k-points) on 16 vCPUs (AMD EPYC).", "Our DFT code, r²SCAN single point (8 atoms, 1,125 k-points): 54 s on 4 vCPUs (AMD EPYC).", "Together these used 18 vCPU-minutes."]}}